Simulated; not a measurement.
{"formula": "AgPdBr5", "space_group": "C2/c", "property": "electric field gradients and quadrupole couplings", "method": {"name": "r²SCAN+rVV10", "program": "dft", "known_error": "In our tests on 74 crystals, none a known magnet or with a U, 83 quadrupole couplings lay typically 10% from the measured ones, but small ones can be far off, and in four salts with nearly degenerate d orbitals Fe's Mössbauer splittings were mostly 1.6 to 3 times too large."}, "notes": ["The gradients are for atoms at rest. Vzz is the tensor's principal value of largest size. A coupling is the size of eQVzz/h, for the isotope's tabulated quadrupole moment Q (Stone, IAEA, INDC(NDS)-0833, 2021). A site's number counts its element's sites in the structure's order.", "The gradients are those of the magnetic state, whose order, uneven filling of the orbitals or slight distortion can give a site a gradient or an asymmetry that the structure's symmetry forbids. Where it makes a site's atoms differ, the largest is given. An NQR line leaves out the hyperfine field of that order, which would split it.", "The remaining notes are on the crystal's structure and ground state.", "Without a U, r²SCAN+rVV10 can turn an insulating oxide or halide with moments into a metal.", "r²SCAN+rVV10 can give a metal moments that are too large, or that the real one lacks, and can choose the wrong order."], "caution": "Some of these results are doubtful; see the notes after them.", "structure": {"cell": {"a": 9.873, "b": 8.382, "c": 9.932, "beta": 113.58}, "sites": [["Ag", "4e", 0, 0.0573, 0.25], ["Pd", "4c", 0.25, 0.25, 0], ["Br", "4e", 0, 0.7382, 0.25], ["Br", "8f", 0.1042, 0.3143, 0.1438], ["Br", "8f", 0.2054, 0.0371, 0.5127]], "relaxed_in": "r²SCAN+rVV10", "starting_structure": "a calculated one from the Alexandria database"}, "values": {"sites": {"Ag": {"Vzz_1e21_V_per_m2": 4.19, "asymmetry": 0.34}, "Pd": {"Vzz_1e21_V_per_m2": null}, "Br1": {"Vzz_1e21_V_per_m2": 48.5, "asymmetry": 0.94, "Vzz_axis": "towards a neighbouring Pd", "isotope": "79Br", "quadrupole_coupling_size_MHz": 362, "highest_NQR_line_MHz": 206}, "Br2": {"Vzz_1e21_V_per_m2": 44.4, "asymmetry": 0.46, "Vzz_axis": "towards a neighbouring Pd", "isotope": "79Br", "quadrupole_coupling_size_MHz": 331, "highest_NQR_line_MHz": 171}, "Br3": {"Vzz_1e21_V_per_m2": -43.2, "asymmetry": 0.51, "Vzz_axis": "at 89° to its shortest bond (to Pd)", "isotope": "79Br", "quadrupole_coupling_size_MHz": 322, "highest_NQR_line_MHz": 168}}}, "ground_state": {"method": "r²SCAN+rVV10", "program": "dft", "energy_above_hull_meV_per_atom": 42, "magnetic_order": "antiferromagnetic"}, "notes_on_the_results": {"notes": ["In 10²¹ V/m², Vzz comes out as +2.1 (asymmetry 1.00) at Pd. That isn't given as a value, since it's what is left of large parts that cancel, on which our codes have disagreed.", "By Löwdin's projections, Br1's p orbital along the axis of Vzz holds 1.51 electrons, and the two across it 1.88 each on average; Br2's p orbital along the axis of Vzz holds 1.53 electrons, and the two across it 1.89 each on average; Br3's p orbital along the axis of Vzz holds 1.97 electrons, and the two across it 1.63 each on average. These counts move charge from anions to cations, so they compare only between sites with like neighbours, and to about 0.03 electron. In our tests such counts followed large changes of a gradient, but not always those of about 10%.", "At Ag, a coarser mesh of k-points may change the gradient by up to a quarter, or by 0.04 × 10²¹ V/m² where it is small.", "Where the asymmetry is near 1, Vzz's sign and axis say little."]}, "run_times": {"this_property": ["r²SCAN+rVV10 single point with electric field gradients, 2 runs (14 atoms, spin-polarised): 2.3 min (240 k-points) and 5.5 min (512 k-points) on 16 vCPUs (Intel Xeon).", "r²SCAN+rVV10 single point (14 atoms, 240 k-points, spin-polarised): 3.3 min on 16 vCPUs (Intel Xeon).", "Together these used 3.0 vCPU-hours."]}}